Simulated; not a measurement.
{"material": "amorphous HfAl₂O₅", "defect": "Rh in place of Al", "method": "These results are calculated by density functional theory, in the hybrid HSE06 unless a key names another functional. The film is modelled by 6 periodic cells, with no surface, which were chosen from 8 for a low energy and a wide gap. First the learned potential PET-MAD-S 1.6 quenched them from the melt at about 70 K/ps, with springs to keep hot anions from pairing. r²SCAN then aged each by keeping whichever of over 100 local disturbances lowered it, and r²SCAN+rVV10 relaxed it to zero stress. Plain r²SCAN then relaxed its atoms once more. Each site is a random Al atom of a cell. The film only relaxes about the defect, and isn't melted or annealed with it, so an impurity that was there during growth may be bonded otherwise. Our plane-wave PAW DFT code relaxed each charge at fixed volume and spin, first in r²SCAN (500 eV) from distorted starts and from the neighbouring charges' structures, and then in HSE06 (450 eV) from the best of those, at the k-point (¼, ¼, ¼), with Γ too for the band edges. Spin–orbit coupling and zero-point motion are left out. Charged cells have Kumagai and Oba's correction, and vertical levels that of Gake et al., both in our own code, with the film's dielectric constants from perturbation theory in r²SCAN, at Γ in one to three of its cells.", "known_error": "In our tests, mostly on vacancies, H and main-group guests in oxides and nitrides, a site's thermodynamic level in HSE06 moved by 0.05 eV in VASP at the same structures (root mean square), by 0.2 in a cell four times as large, and by 0.2 with 60% more starts, which moved a mean of six sites by 0.1. Most hardly moved, and a few by 1 eV or more. Those starts moved HSE06's vertical levels by 0.4 eV, and formation energies in both HSE06 and r²SCAN by 0.2, apart from two sites in Si₃N₄. Where we compared them, HSE06's gaps of such cells lay from about 1.5 eV under measured ones (SiO₂ and AlN) to about 1 over (Nb₂O₅), so whether a level near an edge is in a real film's gap isn't settled.", "check_against_measurements": "In HSE06, eleven vertical levels in amorphous oxides were 0.9 eV from measured absorption, photoemission and detrapping energies (root mean square), which misses our bar of 0.6, though an absorption also has the attraction that these leave out. The error in a change was 1.2 eV, against 2.1 for predicting none. HSE06's thermodynamic levels in two silicate glasses failed against redox potentials in melts: under 80% of pairs were in order, and changes were worse than predicting none. A melt compensates each charge and these cells don't, and the errors follow the defect's charge, by about 1 eV for each unit.", "definitions": "A level is the Fermi level at which two relaxed charges are equal in energy, whatever barrier lies between them. A vertical level keeps the atoms of its first charge, and has no attraction between electron and hole. Each method's edges are its own highest filled and lowest empty levels of the same cell with nothing added. They can be tail states, and they and the film's own traps can lie on the miscoordinated atoms that a fast quench leaves. U is the level at which a charge gains an electron less that at which it loses one. It is given only at sites where every carrier is on or beside the defect, and the spin on the Rh changes in both steps with no bond between anions made or broken, so its mean needn't be the difference of the mean levels. A carrier counts as spread if under about half of it lies in a sphere of 15 atoms' volume. So small a cell can't hold a shallow, hydrogen-like state. A state with no unpaired electron is spin-restricted. Each method has its own state of each charge, which is the lowest that it found, except that one with a spread carrier has to be 0.7 eV lower to count, and one with a carrier trapped elsewhere 0.5 eV. Charges that weren't tried can be lower, as the film itself can trap further carriers. A bond is any contact within 0.45 Å of the covalent radii's sum that no third atom bridges at over 80°. Formation energies have the Fermi level at the method's own valence edge, and exchange atoms with fcc Rh and fcc Al. They leave out what the glass itself gained, where undoing the defect shows a gain. If the Rh held all the change, its formal valence would be the charge plus 3. An atom's spin or share is that in its Voronoi cell.", "charges_tried": ["+1", "0", "−1", "−2"], "site": "5 of 6", "place_angstrom": [9.24, 10.96, 9.61], "bonds_of_the_Al_that_was_there_in_r2scan": "O at 1.81, O at 1.84, O at 1.87, O at 1.88, O at 1.94 Å", "the_host_cells_atoms_by_number_of_bonds_in_r2scan": {"Al": {"4": 15, "5": 12, "6": 1}, "Hf": {"5": 1, "6": 10, "7": 3}, "O": {"2": 6, "3": 56, "4": 8}}, "structure_before_relaxing_made_from_the_r2scan_host": {"lattice_angstrom": [[10.618, 0.159, -0.004], [0.159, 11.308, 0.23], [-0.005, 0.229, 10.898]], "positions_angstrom": {"Al1": [0.99, 9.96, 5.15], "Al2": [2.52, 11.26, 3.13], "Al3": [4.6, 9.72, 4.42], "Al4": [4.25, 2.27, 3.97], "Al5": [3.45, 5.4, 7.94], "Al6": [0.37, 10.29, 1.71], "Al7": [7.95, 9.86, 1.03], "Al8": [1.33, 5.86, 6.26], "Al9": [2.02, 4.98, 10.68], "Al10": [8.77, 0.58, 6.3], "Al11": [4.76, 6.37, 10.6], "Al12": [8.96, 1.45, 0.62], "Al13": [5.3, 5.09, 2.77], "Al14": [1.32, 0.73, 10.4], "Al15": [6.18, 1.04, 2.01], "Al16": [0.28, 8.64, 10.12], "Al17": [4.34, 3.21, 1.13], "Al18": [1.11, 1.17, 5.49], "Al19": [1.08, 3.37, 8.15], "Al20": [9.32, 8.65, 3.55], "Al21": [3.36, 9.65, 9.55], "Al22": [10.14, 5.83, 8.77], "Al23": [3.46, 7.29, 4.1], "Al24": [6.49, 0.38, 4.96], "Al25": [2.28, 7.64, 0.85], "Al26": [2.99, 8.5, 6.92], "Al27": [2.62, 1.19, 8.22], "Hf28": [7.99, 7.47, 10.2], "Hf29": [9.93, 8.75, 7.07], "Hf30": [6.82, 5.94, 7.63], "Hf31": [9.13, 1.92, 3.62], "Hf32": [6.51, 9.34, 7.4], "Hf33": [1.32, 2.82, 2.35], "Hf34": [6.52, 7.05, 4.59], "Hf35": [5.72, 0.67, 9.84], "Hf36": [5.57, 2.73, 7.17], "Hf37": [8.48, 2.88, 8.6], "Hf38": [5.12, 9.12, 1.51], "Hf39": [1.18, 5.87, 3.1], "Hf40": [9.1, 4.32, 5.71], "Hf41": [8.8, 5.41, 2.33], "O42": [9.84, 7.03, 2.91], "O43": [-0.4, 8.75, 5.03], "O44": [10.76, 5.18, 5.09], "O45": [4.16, 9.29, 8.01], "O46": [4.97, 4.94, 0.99], "O47": [6.89, 5.74, 3.03], "O48": [3.45, 5.52, 9.72], "O49": [10.42, 11.64, 10.9], "O50": [6.49, 10.65, 1.79], "O51": [8.18, 5.79, 0.59], "O52": [8.33, 10.14, 6.82], "O53": [2.52, 7.51, 2.63], "O54": [5.89, 7.5, 6.52], "O55": [1.64, 2.17, 9.41], "O56": [6.76, 1.24, 6.45], "O57": [10.59, 6.75, 7.27], "O58": [5.05, 4.78, 7.62], "O59": [10.23, 1.65, 1.87], "O60": [4.64, 5.96, 4.13], "O61": [2.31, 4.28, 3.22], "O62": [3.49, 8.68, 5.24], "O63": [6.07, 6.77, 9.51], "O64": [2.81, 6.82, 7.22], "O65": [4.97, 3.37, 2.82], "O66": [10.62, 11.42, 5.97], "O67": [7.7, 8.43, 4.06], "O68": [5.77, 10.23, 5.6], "O69": [8.99, 0.97, 8.14], "O70": [7.84, 5.96, 5.76], "O71": [7.95, 7.96, 8.06], "O72": [8.13, 0.37, 4.42], "O73": [9.1, 2.97, 10.39], "O74": [4.14, 7.57, 0.55], "O75": [10.39, 9.83, 8.73], "O76": [0.83, 8.78, 0.91], "O77": [2.26, -0.05, 4.84], "O78": [2.14, 8.4, 9.92], "O79": [8.38, 5.52, 8.87], "O80": [8.55, 3.84, 3.77], "O81": [9.14, 2.3, 5.74], "O82": [1.06, 10.2, 3.36], "O83": [5.16, 8.28, 3.45], "O84": [6.88, 8.38, 0.8], "O85": [0.81, 4.68, 9.48], "O86": [9.29, 9.92, 2.24], "O87": [1.63, 1.9, 6.98], "O88": [1.64, 6.0, 0.91], "O89": [4.33, 1.43, 8.38], "O90": [7.76, 1.75, 1.97], "O91": [5.18, 1.71, 0.68], "O92": [10.57, 4.48, 2.12], "O93": [4.48, 10.43, 10.74], "O94": [1.75, 0.12, 1.15], "O95": [4.0, 10.35, 2.89], "O96": [7.82, 0.41, 10.65], "O97": [10.08, 7.26, 9.83], "O98": [0.55, 2.11, 4.11], "O99": [2.31, 11.07, 9.36], "O100": [10.04, 3.94, 7.63], "O101": [2.12, 4.47, 7.22], "O102": [8.93, 9.39, 10.57], "O103": [7.35, 3.9, 7.08], "O104": [2.63, 3.32, 0.68], "O105": [5.53, 1.03, 3.66], "O106": [4.38, 2.61, 5.63], "O107": [2.01, 6.57, 4.81], "O108": [2.95, 1.66, 2.95], "O109": [6.58, 10.49, 9.0], "O110": [6.56, 2.34, 9.05], "O111": [1.36, 9.09, 6.71], "Rh112": [9.24, 10.96, 9.61]}}, "gap_in_hse06_ev": 5.74, "gap_in_r2scan_ev": 4.64, "levels": [{"charges": "+1/0", "above_valence_edge_in_hse06_ev": 1.4, "below_conduction_edge_in_hse06_ev": 4.34, "above_valence_edge_in_r2scan_ev": 0.9}, {"charges": "0/−1", "above_valence_edge_in_hse06_ev": 3.22, "below_conduction_edge_in_hse06_ev": 2.52, "above_valence_edge_in_r2scan_ev": 2.53}, {"charges": "−1/−2", "above_valence_edge_in_hse06_ev": 4.89, "below_conduction_edge_in_hse06_ev": 0.85, "above_valence_edge_in_r2scan_ev": 4.06}], "vertical_levels": [{"from_charge": "+1", "to_charge": "0", "above_valence_edge_in_hse06_ev": 2.57, "below_conduction_edge_in_hse06_ev": 3.17}, {"from_charge": "0", "to_charge": "+1", "above_valence_edge_in_hse06_ev": 0.39, "below_conduction_edge_in_hse06_ev": 5.35}, {"from_charge": "0", "to_charge": "−1", "above_valence_edge_in_hse06_ev": 4.91, "below_conduction_edge_in_hse06_ev": 0.83}, {"from_charge": "−1", "to_charge": "0", "above_valence_edge_in_hse06_ev": 1.79, "below_conduction_edge_in_hse06_ev": 3.95}, {"from_charge": "−1", "to_charge": "−2", "above_valence_edge_in_hse06_ev": 6.3, "below_conduction_edge_in_hse06_ev": -0.56, "notes_on_hse06": ["Here it lies within the conduction band."]}, {"from_charge": "−2", "to_charge": "−1", "above_valence_edge_in_hse06_ev": 3.66, "below_conduction_edge_in_hse06_ev": 2.08}], "u_by_charge_in_hse06_ev": {"0": 1.82, "−1": 1.67}, "states_in_hse06": [{"charge": "+1", "unpaired_electrons": 1, "carriers": "on or beside the defect", "lowest_of_the_charges_tried_at_fermi_levels": "below 1.40 eV", "formation_energy_in_r2scan_ev": 5.75, "correction_included_in_hse06_ev": 0.3, "bonds_of_the_added_Rh": "O at 1.90, O at 1.91, O at 2.00, O at 2.02, O at 2.07, O at 2.26 Å", "atoms_with_most_spin": [{"atom": "Rh112", "spin": 0.63}, {"atom": "O69", "spin": 0.17, "from_the_added_atom_angstrom": 1.9, "bonds": "Rh at 1.91, Al at 1.91, Hf at 2.11 Å"}, {"atom": "O75", "spin": 0.12, "from_the_added_atom_angstrom": 1.9, "bonds": "Al at 1.83, Rh at 1.90, Hf at 2.09 Å"}], "other_minima": [{"uncorrected_energy_over_this_in_hse06_ev": 0.73, "unpaired_electrons": 3}], "unpaired_electrons_tried_in_either_method": [1, 3, 5], "starts": {"HSE06": 2, "r²SCAN": 11}, "largest_force_ev_per_angstrom": 0.016, "relaxed_positions_of_atoms_that_moved_over_0.15_angstrom": {"Hf37": [8.42, 3.17, 8.74], "O52": [8.45, 10.33, 7.34], "O69": [9.14, 1.28, 8.11], "O73": [9.04, 3.05, 10.53], "O75": [10.61, 9.82, 8.72], "O109": [6.35, 10.46, 9.03], "Rh112": [9.25, 10.98, 9.35]}}, {"charge": "0", "unpaired_electrons": 0, "carriers": "on or beside the defect", "lowest_of_the_charges_tried_at_fermi_levels": "above 1.40 eV and below 3.22 eV", "formation_energy_in_r2scan_ev": 6.65, "bonds_of_the_added_Rh": "O at 1.98, O at 2.01, O at 2.01, O at 2.02, O at 2.03, O at 2.32 Å", "other_minima": [{"uncorrected_energy_over_this_in_hse06_ev": 0.62, "unpaired_electrons": 2}], "unpaired_electrons_tried_in_either_method": [0, 2, 4], "starts": {"HSE06": 2, "r²SCAN": 14}, "largest_force_ev_per_angstrom": 0.026, "relaxed_positions_of_atoms_that_moved_over_0.15_angstrom": {"O50": [6.49, 10.58, 1.96], "O69": [9.0, 1.15, 8.07], "O96": [7.68, 0.45, 10.81], "O102": [8.97, 9.29, 10.74], "O109": [6.77, 10.53, 9.01], "Rh112": [8.98, 10.93, 9.61]}}, {"charge": "−1", "unpaired_electrons": 1, "carriers": "on or beside the defect", "lowest_of_the_charges_tried_at_fermi_levels": "above 3.22 eV and below 4.89 eV", "formation_energy_in_r2scan_ev": 9.18, "correction_included_in_hse06_ev": -0.01, "bonds_of_the_added_Rh": "O at 2.02, O at 2.03, O at 2.05, O at 2.11, O at 2.27 Å", "atoms_with_most_spin": [{"atom": "Rh112", "spin": 0.83}], "other_minima": [{"uncorrected_energy_over_this_in_hse06_ev": 0.05, "unpaired_electrons": 1}, {"uncorrected_energy_over_this_in_hse06_ev": 0.82, "unpaired_electrons": 3}], "unpaired_electrons_tried_in_either_method": [1, 3], "starts": {"HSE06": 3, "r²SCAN": 15}, "largest_force_ev_per_angstrom": 0.021, "relaxed_positions_of_atoms_that_moved_over_0.15_angstrom": {"O49": [10.4, 11.69, 11.15], "O50": [6.52, 10.57, 1.93], "O59": [10.24, 1.83, 1.88], "O69": [9.06, 1.16, 8.0], "O75": [10.51, 9.67, 8.67], "O96": [7.66, 0.41, 10.72], "O102": [9.03, 9.24, 10.69], "O109": [6.4, 10.5, 8.92], "Rh112": [9.09, 10.86, 9.49]}}, {"charge": "−2", "unpaired_electrons": 0, "carriers": "on or beside the defect", "lowest_of_the_charges_tried_at_fermi_levels": "above 4.89 eV", "formation_energy_in_r2scan_ev": 13.24, "correction_included_in_hse06_ev": 0.19, "bonds_of_the_added_Rh": "O at 2.03, O at 2.04, O at 2.06, O at 2.18 Å", "other_minima": [{"uncorrected_energy_over_this_in_hse06_ev": 0.03, "unpaired_electrons": 2}], "unpaired_electrons_tried_in_either_method": [0, 2, 4], "starts": {"HSE06": 2, "r²SCAN": 13}, "largest_force_ev_per_angstrom": 0.018, "relaxed_positions_of_atoms_that_moved_over_0.15_angstrom": {"Al4": [4.36, 2.37, 4.01], "Al6": [0.16, 10.05, 1.8], "Al14": [1.24, 0.83, 10.59], "Al20": [9.2, 8.55, 3.62], "O45": [3.96, 9.34, 8.02], "O49": [10.48, 11.66, 11.44], "O50": [6.5, 10.56, 1.94], "O52": [8.29, 10.14, 6.64], "O59": [10.17, 2.04, 1.85], "O67": [7.63, 8.43, 4.23], "O69": [9.07, 1.02, 7.92], "O75": [10.59, 9.6, 8.66], "O82": [1.05, 10.35, 3.26], "O86": [9.15, 9.78, 2.34], "O89": [4.24, 1.53, 8.44], "O94": [1.95, 0.79, 1.26], "O96": [7.67, 0.36, 10.71], "O99": [2.25, 11.13, 9.58], "O102": [9.08, 9.17, 10.77], "O106": [4.41, 2.75, 5.64], "O108": [3.0, 1.76, 3.18], "O109": [6.22, 10.54, 8.82], "Rh112": [9.07, 10.71, 9.43]}}]}